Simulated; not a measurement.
{"material": "amorphous Al₅₈Si₃₀Hf₁₂ oxide", "family": "amorphous high-κ oxides", "design": {"base": "Al", "second": "Hf", "second_percent": 12, "third": "Si", "third_percent": 30, "fourth": null, "fourth_percent": 0, "nitrogen": 0}, "nominal_atomic_percent": {"Al": 21.4, "Hf": 4.43, "O": 63.1, "Si": 11.07}, "method": "One cell of this glass, which learned potentials quenched from the melt and DFT then relaxed. One cell's values scatter about the glass's. Springs kept the hot anions from pairing. So fast a quench leaves more disorder than a real glass has, and the composition may really crystallise or unmix. VASP then calculated the cells in r²SCAN+rVV10 at one k-point, without spin. A cell counts as relaxed if no force is over 0.15 eV/Å. A learned potential proposes how the ions follow a strain or a field, and directions in which it slides are pinned. That can leave one cell's modulus a fifth too high. The moduli are Voigt's averages, an upper bound. Neighbours are counted within 1.32 times the cation's usual distance to its three nearest anions, and their means are over the cations. The mean bond length averages each kind of bond's median. The formation energy is from the elements' crystals and molecules, whose runs had their own cutoff and k-meshes, with no correction. The electrons' responses are plain r²SCAN's. The spectrum is of independent electrons on a finer mesh, with the empty bands raised by HSE06's shift. Tauc's line is fitted where α is 30,000 to 200,000 per cm, and no gap is given where it ends well below the cells' lowest transitions. The index is at 633 nm, from ε∞ in a finite field, with that spectrum's dispersion.", "check_against_measurements": {"summary": "Against measurements on dense films and bulk glasses of oxides and oxynitrides, this method's mean error, and its root-mean-square error in a change, were: density 1% low and 5% (45 cases); Young's modulus 18% low and 21% (29 cases); index 1% high and 3% (34 cases); dielectric constant κ 3% low and 37% (76 cases); Tauc gap 13% low and 23% (31 cases, and 1 with no value). Over amorphous materials of all sorts, they were 1% high and 2% for 50 bond lengths, and 1% high and 13% for 53 coordination numbers. No formation energy or thermal conductivity was compared.", "properties": {"density": {"bar": "met", "least_change_taken_as_resolved": "12%"}, "Young's modulus": {"bar": "missed, with an error in a change of 21% (23% among films), against a bar of 11% and 64% for predicting no change", "least_change_taken_as_resolved": "26%"}, "refractive index": {"bar": "missed, with an error in a change of 4.1% among films, against a bar of 3.5% and 19% for predicting no change", "least_change_taken_as_resolved": "7%"}, "dielectric constant κ": {"bar": "missed, with an error in a change of 37% (45% among films), against a bar of 15% and 90% for predicting no change", "least_change_taken_as_resolved": "57%"}, "Tauc gap": {"bar": "missed, with an error in a change of 23%, against a bar of 9% and 39% for predicting no change", "least_change_taken_as_resolved": "26%"}, "mean bond length": {"bar": "missed, with an error in a change of 2.7% among films, against a bar of 2% and 22% for predicting no change", "least_change_taken_as_resolved": "4%"}, "mean coordination number": {"bar": "missed, with an error in a change of 13% (15% among films), against a bar of 10% and 69% for predicting no change", "least_change_taken_as_resolved": "17%"}}}, "atoms_in_the_cell": {"Al": 20, "Hf": 5, "O": 62, "Si": 11}, "density_g_per_cm3": 3.623, "youngs_modulus_gpa": 105.297, "mean_coordination": 4.528, "mean_bond_length_angstrom": 1.807, "formation_energy_ev_per_atom": -3.166, "static_dielectric_constant": 6.415, "refractive_index": 1.635, "tauc_gap_ev": 6.039, "bulk_modulus_gpa": 71.53, "shear_modulus_gpa": 41.962, "electronic_dielectric_constant": 2.632, "hse06_gap_between_levels_at_gamma_ev": 5.32, "failures": [], "structure_from_the_learned_potential": {"cubic_cell_side_angstrom": 10.803, "positions_angstrom": {"Al": [[10.326, 4.488, 1.64], [7.949, 2.921, 8.543], [3.108, 0.543, 4.277], [7.711, 5.659, 2.643], [1.142, 5.316, 9.735], [0.981, 1.551, 6.121], [1.654, 9.982, 7.049], [3.66, 9.413, 2.252], [10.522, 9.029, 5.016], [3.953, 4.593, 0.291], [8.757, 5.263, 10.162], [8.183, 7.939, 4.845], [9.271, 3.459, 5.87], [10.681, 5.913, 4.003], [4.668, 7.914, 10.415], [3.609, 3.34, 5.588], [5.651, 7.344, 3.651], [5.035, 5.442, 6.233], [7.464, 8.655, 1.528], [2.23, 3.369, 2.65]], "Hf": [[6.183, 2.495, 4.304], [7.513, 2.834, 1.352], [8.73, 0.736, 4.533], [3.001, 6.125, 3.36], [1.446, 4.99, 6.356]], "O": [[4.161, 7.858, 2.887], [6.252, 7.746, 0.525], [9.946, 7.533, 4.336], [5.235, 10.714, 9.076], [9.447, 5.565, 2.755], [10.462, 5.166, 10.759], [0.748, 8.76, 6.331], [6.565, 10.048, 2.022], [2.111, 0.264, 5.694], [8.329, 4.181, 7.25], [0.682, 8.831, 0.298], [7.558, 7.511, 3.081], [7.224, 3.958, 3.041], [1.512, 6.304, 4.744], [10.653, 10.559, 3.991], [8.804, 9.566, 5.289], [3.939, 2.053, 9.795], [4.852, 8.238, 8.759], [6.355, 2.222, 8.491], [7.916, 2.523, 5.293], [1.701, 1.653, 3.452], [5.863, 5.992, 2.397], [7.743, 5.776, 0.779], [2.411, 2.416, 1.136], [8.429, 6.244, 8.779], [9.444, 2.014, 8.406], [6.346, 8.551, 4.84], [4.417, 10.15, 4.038], [2.94, 4.108, 4.152], [4.208, 0.005, 1.347], [6.633, 0.444, 4.944], [2.53, 4.119, 10.036], [10.124, 10.725, 9.874], [0.835, 4.466, 2.746], [3.251, 4.785, 1.85], [5.705, 1.871, 2.43], [2.893, 9.844, 8.186], [10.385, 4.709, 5.36], [9.412, 3.087, 1.376], [4.635, 6.168, 10.646], [5.391, 3.832, 5.554], [5.005, 9.903, 6.608], [6.315, 1.269, 0.161], [4.181, 1.829, 4.828], [0.566, 0.54, 7.586], [3.301, 8.569, 0.584], [8.024, 3.672, 10.093], [2.19, 10.101, 3.003], [10.212, 1.951, 5.518], [4.708, 6.354, 4.773], [8.073, 6.611, 6.008], [5.718, 4.224, 0.548], [1.11, 1.923, 9.651], [8.994, 9.192, 0.963], [6.15, 5.743, 7.493], [1.957, 6.716, 10.256], [3.429, 4.906, 6.702], [1.689, 7.157, 2.124], [0.137, 0.283, 1.477], [0.699, 5.249, 8.085], [8.178, 1.356, 2.819], [1.933, 2.97, 6.346]], "Si": [[10.325, 9.928, 0.476], [7.748, 5.812, 7.377], [1.836, 7.765, 0.638], [5.622, 9.984, 5.131], [5.438, 1.425, 9.524], [10.657, 1.127, 8.948], [4.477, 9.65, 8.119], [2.45, 2.467, 10.354], [0.917, 0.302, 2.869], [5.689, 0.504, 1.549], [6.048, 5.926, 0.75]]}}, "structure_relaxed_by_dft": {"cubic_cell_side_angstrom": 10.78, "positions_angstrom": {"Al": [[10.319, 4.491, 1.637], [7.926, 2.922, 8.506], [3.099, 0.544, 4.263], [7.702, 5.649, 2.652], [1.137, 5.293, 9.699], [0.987, 1.539, 6.098], [1.654, 9.951, 7.04], [3.651, 9.395, 2.232], [10.496, 9.016, 5.013], [3.955, 4.552, 0.301], [8.748, 5.259, 10.136], [8.163, 7.929, 4.831], [9.256, 3.451, 5.858], [10.665, 5.911, 3.992], [4.663, 7.875, 10.379], [3.607, 3.335, 5.598], [5.628, 7.329, 3.647], [5.021, 5.443, 6.245], [7.446, 8.627, 1.531], [2.229, 3.361, 2.666]], "Hf": [[6.172, 2.503, 4.3], [7.493, 2.846, 1.343], [8.706, 0.738, 4.537], [2.988, 6.109, 3.35], [1.448, 4.971, 6.326]], "O": [[4.145, 7.844, 2.875], [6.242, 7.721, 0.516], [9.922, 7.528, 4.319], [5.233, 10.676, 9.07], [9.433, 5.559, 2.748], [10.447, 5.159, 10.736], [0.742, 8.731, 6.327], [6.546, 10.016, 2.025], [2.113, 0.246, 5.68], [8.315, 4.186, 7.23], [0.687, 8.826, 0.281], [7.544, 7.502, 3.068], [7.21, 3.956, 3.053], [1.513, 6.314, 4.736], [10.623, 10.533, 3.981], [8.78, 9.55, 5.293], [3.94, 2.051, 9.79], [4.84, 8.197, 8.717], [6.337, 2.214, 8.463], [7.896, 2.513, 5.311], [1.678, 1.661, 3.463], [5.852, 5.981, 2.403], [7.732, 5.741, 0.783], [2.396, 2.393, 1.155], [8.432, 6.251, 8.756], [9.427, 2.026, 8.367], [6.335, 8.54, 4.823], [4.406, 10.136, 4.012], [2.899, 4.111, 4.186], [4.199, 0.006, 1.317], [6.616, 0.451, 4.932], [2.51, 4.101, 10.042], [10.075, 10.703, 9.842], [0.858, 4.495, 2.739], [3.284, 4.739, 1.873], [5.694, 1.873, 2.424], [2.884, 9.835, 8.19], [10.364, 4.694, 5.331], [9.397, 3.097, 1.375], [4.624, 6.132, 10.627], [5.381, 3.841, 5.554], [4.978, 9.894, 6.589], [6.319, 1.265, 0.161], [4.169, 1.836, 4.803], [0.563, 0.53, 7.56], [3.304, 8.545, 0.565], [8.007, 3.673, 10.056], [2.187, 10.096, 2.978], [10.199, 1.952, 5.501], [4.691, 6.346, 4.776], [8.041, 6.587, 5.973], [5.715, 4.193, 0.565], [1.104, 1.903, 9.632], [8.973, 9.164, 0.966], [6.141, 5.733, 7.507], [1.948, 6.71, 10.184], [3.42, 4.908, 6.714], [1.691, 7.128, 2.089], [0.124, 0.291, 1.465], [0.673, 5.188, 8.058], [8.155, 1.371, 2.82], [1.945, 2.946, 6.355]], "Si": [[10.297, 9.909, 0.465], [7.739, 5.807, 7.362], [1.834, 7.748, 0.605], [5.604, 9.97, 5.114], [5.434, 1.415, 9.506], [10.627, 1.121, 8.916], [4.467, 9.625, 8.104], [2.439, 2.443, 10.347], [0.903, 0.311, 2.857], [5.679, 0.504, 1.549], [6.035, 5.902, 0.756]]}}, "run_times": ["melt and quench on the learned potential PET-MAD-S 1.6 (with VASP's single points, to correct its pressure), 6 runs (98 to 103 atoms): 6,064 to 7,390 s each on 4 vCPUs (AMD EPYC).", "r²SCAN+rVV10 relaxation in VASP, 6 runs (98 to 103 atoms): 224 to 762 s each on 16 vCPUs (AMD EPYC, Intel Xeon).", "r²SCAN response to a field in VASP, 4 runs (98 to 103 atoms): 603 to 1,647 s each on 16 vCPUs (AMD EPYC, Intel Xeon).", "r²SCAN+rVV10 force constants in VASP, 4 runs (98 to 103 atoms): 425 to 658 s each on 16 vCPUs (AMD EPYC).", "r²SCAN+rVV10 elastic constants in VASP, 6 runs (98 to 103 atoms): 649 to 2,058 s each on 16 vCPUs (AMD EPYC, Intel Xeon).", "HSE06 levels in VASP, 4 runs (98 to 103 atoms): 121 to 218 s each on 16 vCPUs (AMD EPYC, Intel Xeon).", "r²SCAN optical spectrum in VASP, 4 runs (98 to 103 atoms): 368 to 830 s each on 16 vCPUs (AMD EPYC, Intel Xeon).", "r²SCAN response to a field in VASP (again, by damped steps, as the Born charges had missed their sum rule) (98 atoms): 1,940 s on 16 vCPUs (AMD EPYC)."]}